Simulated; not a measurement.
{"formula": "LaMoO4", "space_group": "C2/c", "property": "a calculation that gave no result", "of": {"calculation": "a search for hops corrected in HSE06", "settings": {"ion": "O", "by": "vacancy", "directions": 1}}, "method": {"name": "a search for hops corrected in HSE06, for the crystal as relaxed in r²SCAN+U (U = 2.7 eV on Mo)", "program": "dft"}, "notes": ["The remaining notes are on the crystal's structure and ground state.", "The gap in r²SCAN+U may be too narrow, but a U on Mo or W can also open a gap in a crystal that is really a metal.", "r²SCAN+U can choose the wrong magnetic order, or give one to a crystal that really has none.", "A U can give moments to a compound with one d electron that really has none, as it does the metal SrVO₃, and VO₂, whose ions really pair."], "caution": "Some of these results are doubtful; see the notes after them.", "structure": {"cell": {"a": 7.211, "b": 11.551, "c": 5.152, "beta": 129.69}, "sites": [["La", "4e", 0, 0.1333, 0.25], ["Mo", "4e", 0, 0.5966, 0.25], ["O", "8f", 0.1381, 0.2986, 0.6446], ["O", "8f", 0.2298, 0.4655, 0.187]], "relaxed_in": "r²SCAN+U (U = 2.7 eV on Mo)", "starting_structure": "a calculated one from the Alexandria database"}, "ground_state": {"method": "r²SCAN+U", "program": "dft", "energy_above_hull_meV_per_atom": 10, "magnetic_order": "antiferromagnetic"}, "notes_on_the_results": {"notes": ["Those differ slightly, which adds to the error of any difference between the runs, and can by itself fail a check.", "No barrier is given for O by vacancies, since in the vacancy's supercell, atoms over 4.5 Å from the vacancy ended with their orbitals filled otherwise than in the perfect crystal. The search ran in the learned potential PET-OMat, in a supercell of 96 atoms that repeats every 10.3 Å, with the crystal's lattice held. The vacancy is made by removing O²⁻, against a uniform background charge. The lattice is r²SCAN+U's, and HSE06's own could give another barrier. r²SCAN+U by the DFT code ran first, and put the saddle that seems to limit the path at 0.50 eV above one form of the vacancy, which needn't be the lowest in r²SCAN+U, with no correction for the cell's size. That isn't HSE06's value. As the potential relaxes it in this supercell, without DFT, the vacancy is lowest at O1. It is 0.16 eV higher at O2. In HSE06, O2 is the lowest, and O1 is 0.20 eV higher. Energies are counted from the vacancy's lowest form, and the potential's values, in the same supercell, are in brackets. Those values and all of the potential's other figures below come from structures that the potential relaxed and DFT didn't. The potential's figures are counted from its own lowest form, which it puts 0.16 eV below the one that is lowest in HSE06. The vacancy's hop calculated in HSE06 is one from O2 to O2, of 2.70 Å in the bc plane, with its saddle at 0.50 eV (0.53). The potential's own energies, on structures that it relaxed and DFT didn't, give 0.53 eV in this supercell. Taken as they stand, DFT's give a path along c at 0.50 eV. That figure fails a check, so it may be far off, and doesn't count as a value. In the supercell the potential has 0.53 eV for the saddle that limits its own easiest path, and on the same structures, with no atom moved, a second potential, MACE-MPA-0, has 0.34 eV.", "The remaining notes are on the crystal's structure and ground state.", "Learned potentials relaxed some other structures of this formula and put them higher, and DFT didn't calculate them, so one may still be lower.", "A U works against bonds between atoms of Mo or W, and favours moments in their place: in our tests with r²SCAN, it removed the pairs of MoO₂'s measured structure, and took the real La₂Mo₂O₇ from 9 to 67 meV per atom above the hull. Here such atoms have moments and lie near enough to bond, so those moments, the structure and any gap may be false, and the crystal may seem more stable than it is."]}, "run_times": {"this_calculation": ["HSE06 single point, 12 runs (spin-polarised): from 15 s (24 atoms, 12 k-points) to 7.5 min (95 atoms, 1 k-point, charged cell) on 16 vCPUs, summing to 52 min.", "r²SCAN+U single point (24 atoms, 12 k-points, spin-polarised): 21 s on 4 vCPUs (Intel Xeon Platinum 8175M).", "r²SCAN+U single point, 15 runs (95 atoms, 1 k-point, spin-polarised, charged cell): 19 s to 2.2 min each on 16 vCPUs, summing to 12 min.", "The learned potential PET-OMat, relaxations and nudged elastic bands for a vacancy's hops, then single points of the smaller cell in MACE-MPA-0 (95 atoms, at least 9 paths, minima and saddles relaxed again with 191 atoms): 9.1 min on 16 vCPUs (AMD EPYC).", "The learned potential PET-OMat, finite-difference Hessian to precondition DFT's steps, 3 runs (95 atoms): 57 to 67 s each on 4 vCPUs (Intel Xeon), summing to 3.1 min.", "r²SCAN+U single point, 9 runs (95 atoms, 1 k-point, spin-polarised, charged cell): 84 s to 10 min each on 16 vCPUs, summing to 26 min.", "Together these used 27 vCPU-hours."]}}